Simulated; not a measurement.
{"formula": "Sb2Te2S", "space_group": "R-3m", "property": "self-trapping of a carrier as a small polaron", "of": {"carrier": "electron"}, "method": {"name": "r²SCAN+rVV10 supercell at one k-point, searched from several distortions in PBEsol, with the carrier's self-interaction avoided by taking its energy from an orbital of the distorted, neutral cell and its forces from a run with a twentieth of it", "program": "VASP 6.6.1, with our DFT code for the permittivities", "known_error": "In 34 cases in oxides and halides, of which only three were free holes, it agreed with measurement on whether a carrier traps itself."}, "notes": ["A starting distortion around a single atom was calculated for Sb, and for no other element.", "The values leave out spin–orbit coupling.", "The remaining notes are on the crystal's structure and ground state.", "Without spin–orbit coupling, a narrow gap in r²SCAN+rVV10 of a compound of Sb, Te, Hg or Tl can be too wide as well as too narrow.", "With spin–orbit coupling a gap in r²SCAN+rVV10 is usually too narrow, so it needn't be nearer the real one than the gap without."], "values": {"trapping_energy_eV": 0.0}, "structure": {"cell": {"a": 4.156, "c": 30.055}, "sites": [["Sb", "6c", 0, 0, 0.3887], ["Te", "6c", 0, 0, 0.2199], ["S", "3a", 0, 0, 0]], "relaxed_in": "r²SCAN+rVV10", "starting_structure": "a calculated one from the Alexandria database"}, "ground_state": {"method": "r²SCAN+rVV10", "program": "our DFT code", "energy_above_hull_meV_per_atom": 2, "magnetic_order": "none"}, "notes_on_the_results": {"notes": ["The supercell has 50 atoms, and its images lie 11.0 Å apart. In that cell, at one mean-value k-point, away from Γ, VASP relaxed three starting distortions with PBEsol, in which none bound the electron, and then the likeliest of them with r²SCAN+rVV10. In r²SCAN+rVV10, at that k-point, the undistorted cell's lowest empty orbital is 58% on Sb, 36% on Te and 6% on S, counting only what lies within spheres about the atoms, which would miss much of it if it is s-like.", "No self-trapped electron was found. From the likeliest starting structure it spread too far to count as localised in both functionals, even when the forces that it exerts on the atoms were artificially increased. So the trapping energy is given as 0. A large polaron, wider than the cell, isn't ruled out."]}, "run_times": {"this_property": ["Our DFT code, r²SCAN single point, 2 runs (5 atoms): 6 s (100 k-points) and 8 s (338 k-points) on 4 vCPUs (AMD EPYC).", "Our DFT code, r²SCAN single point with band energies, 3 runs (5 atoms, 169 k-points): from 6 s (bands at 3 k-points) to 7 s (bands at 88 k-points) on 4 vCPUs (AMD EPYC), summing to 19 s.", "Our DFT code, r²SCAN DFPT permittivity and Born charges with their ground state (5 atoms, 64 k-points): 3.6 min on 4 vCPUs (AMD EPYC).", "Our DFT code, r²SCAN DFPT Γ-point phonons with their ground state (5 atoms, 64 k-points): 7.0 min on 4 vCPUs (AMD EPYC)."]}}